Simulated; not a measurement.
{"formula": "PtS", "space_group": "P4_2/mmc", "property": "point defect", "of": {"defect": "Pr on Pt's site"}, "method": {"name": "HSE06 supercell at one k-point, with the atoms held where r²SCAN left them after a search in PBEsol, and corrected for its size, with the 4f electrons of Pr held in the core, as many as Pr³⁺ has", "program": "VASP 6.6.1, with our DFT code for the band gap and the permittivities, and pydefect 0.10.1 for the correction", "known_error": "This sort of defect wasn't checked systematically, but donors' levels deeper than 0.1 eV were 0.3 eV from measured ones on average, and anion vacancies' 0.5 eV; any level at which the 4f shell of Pr gains or loses an electron is missing, and so is any charge that needs one."}, "notes": ["Charges from +1 to −1 were calculated, in a supercell of 48 atoms whose images lie 9.9 Å apart. There, at one k-point, VASP relaxed seven defect structures with PBEsol, and then, with r²SCAN, the best at each charge that the defect held. A relaxation stops, often at its first step in the second functional, once it is predicted to gain under 4 meV more in the first or 8 meV in the second, and that gain is counted. One that runs out of steps may have up to 50 meV left. The size correction (after Kumagai and Oba) uses a static permittivity of 12.3 to 16.5 by axis.", "The 4f electrons of Pr are held in the core, so any band edge, level or trapping that they would bring is left out.", "Only the nearest neighbours are listed, so longer bonds may be left out."], "caution": "Some of these results are doubtful; see the notes after them.", "values": {"host_band_gap_eV": 1.66, "stable_charges": [1, 0], "transition_levels": [{"charges": "+1/0", "above_valence_band_eV": null, "below_conduction_band_eV": null}]}, "structure": {"cell": {"a": 3.495, "c": 6.112}, "sites": [["Pt", "2c", 0, 0.5, 0], ["S", "2e", 0, 0, 0.25]], "relaxed_in": "r²SCAN", "starting_structure": "a measured one from the Crystallography Open Database"}, "ground_state": {"method": "r²SCAN", "program": "our DFT code", "energy_above_hull_meV_per_atom": 0, "magnetic_order": "none"}, "notes_on_the_results": {"notes": ["VASP then ran HSE06 on two of the defect's structures and on the perfect cell, with the atoms held. Those are the states that were stable in r²SCAN or might become so, and the hybrid hasn't tested any other charge. The valence-band top is the perfect cell's highest level, moved by r²SCAN's step from its k-point to the true top, and the gap of 1.7 eV is HSE06's by our DFT code. These values leave out spin–orbit coupling, which narrows the ground state's gap by 0.09 eV.", "A carrier that is widely spread in r²SCAN isn't shown to be localised in the hybrid. In so small a cell its exchange with itself and the size correction then make its level too deep, so that isn't settled.", "As the Fermi level rises through the gap, the defect's charge goes from +1 to 0. (+1/0) isn't settled, and came out 1.59 eV above the valence-band top and 0.06 eV below the conduction-band bottom. No negative state was found to be stable in the gap.", "Counting from the valence-band top, the study from r²SCAN's energies, in the same gap, has (+1/0) shallow, about 0.024 eV from its own band's edge by a hydrogen-like model.", "At a charge of +1, it has 4 S at 2.71 Å and 1 Pt at 2.79 Å, where Pt had 4 S at 2.32 Å, and lies 1.0 Å off the site. At a charge of 0, with one unpaired electron, it has 4 S at 2.72 Å and 1 Pt at 2.78 Å, where Pt had 4 S at 2.32 Å, and lies 1.0 Å off the site.", "The remaining notes are on the crystal's structure and ground state.", "Learned potentials relaxed some other structures of this formula and put them higher, and DFT didn't calculate them, so one may still be lower.", "At its size, the gap in r²SCAN is typically 20 to 40% too narrow, by our tests, and can be under half the real one."]}, "run_times": {"this_property": ["Our DFT code, r²SCAN single point (4 atoms, 128 k-points): 1 s on 4 vCPUs (AMD EPYC).", "Our DFT code, HSE06 single point with band energies (4 atoms, 216 k-points, bands at 2 k-points): 30 s on 16 vCPUs (AMD EPYC).", "Our DFT code, r²SCAN single point with band energies (4 atoms, 405 k-points, bands at 4 k-points): 3 s on 4 vCPUs (AMD EPYC).", "Our DFT code, r²SCAN DFPT Γ-point phonons, permittivity and Born charges with their ground state (4 atoms, 486 k-points, 800-point k-mesh for the field's response in a reduced basis): 63 s on 16 vCPUs (AMD EPYC).", "pydefect, finite-size charge corrections, 7 runs: 2 s each on 4 vCPUs, summing to 14 s.", "Its runs, timed or not, include those on the perfect crystal, and the semilocal search for the defect's structures."]}}